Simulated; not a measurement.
{"formula": "Cs2Sn(NH2)6", "space_group": "P-3", "property": "large polarons", "method": {"name": "r²SCAN+rVV10, by Fröhlich's model and Feynman's solution of it, from the band masses, the Born charges and the vibrations at Γ, with the response to a field in r²SCAN", "program": "dft", "known_error": "In our tests on six simple semiconductors and halides, the electrons' coupling lay within 20% of the value that follows from measurements in five (listed by Devreese, arXiv:cond-mat/0004497) and was half of it in CuCl (whose measured phonon we took from memory), and holes, edges of d or f bands and compounds of Pb, Bi or Po weren't tested."}, "notes": ["Spin–orbit coupling is left out. Where an edge is made of the levels of Sn, other than s levels, it can change that carrier's mass severalfold, and the other values change with the mass.", "Masses are in electron masses, at the polar phonons' energy from each band edge, and α is the Fröhlich coupling. The model leaves out short-range forces, which can trap a carrier whatever its α.", "The remaining notes are on the crystal's structure and ground state.", "The gap in r²SCAN+rVV10 is typically 20 to 30% too narrow, by our tests."], "structure": {"cell": {"a": 6.869, "c": 5.554}, "sites": [["Cs", "2d", "1/3", "2/3", 0.2402], ["Sn", "1a", 0, 0, 0], ["N", "6g", 0.1071, 0.3028, 0.7824], ["H", "6g", 0.0682, 0.2584, 0.6064], ["H", "6g", 0.1269, 0.7226, 0.7853]], "relaxed_in": "r²SCAN+rVV10", "starting_structure": "a calculated one from the Materials Project"}, "values": {"electron_frohlich_coupling": 2.11, "electron_polaron_binding_meV": 78, "electron_polaron_mass_m_e": 0.56, "hole_frohlich_coupling": 6.02, "hole_polaron_binding_meV": null, "hole_polaron_mass_m_e": null, "mean_longitudinal_polar_phonon_meV": 36}, "ground_state": {"method": "r²SCAN+rVV10", "program": "dft", "energy_above_hull_meV_per_atom": 0, "magnetic_order": "none"}, "notes_on_the_results": {"notes": ["ε∞ is 3.08 and ε₀ is 6.28, and 1/ε∞ − 1/ε₀, as a mean over directions, is 0.166. The longitudinal polar modes that screen most lie between 12 and 83 meV. One mean stands for them only roughly.", "Electrons, at Γ: the conductivity mass is 0.37, and α uses ⟨√m⟩² = 0.37. Summed over the polar modes, α is 2.11, and with a mean phonon of 36 meV the length √(ħ/2mω) is 16.9 Å. The polaron is bound by 77.9 meV, and its mass is 0.56.", "Holes, at Γ: the conductivity mass is 2.6, and α uses ⟨√m⟩² = 2.9, over 2 bands. Summed over the polar modes, α is 6.02, and with a mean phonon of 35 meV the length √(ħ/2mω) is 6.1 Å. The polaron is bound by 235 meV, and its mass is 39. With the band's anisotropy, the coupling adds to the polaron's mass, to first order, as α = 7.96 would in a round band. The bands' mixing, which is left out, would make the polaron heavier. By direction and band, the masses run from about 1.0 to 43 or more, so one mass stands for them only roughly. The polaron's binding and mass count as no value, since so strongly coupled a carrier may well trap itself and hop, which a large polaron's model doesn't describe. Many carriers would lie further from the edge than the band was followed, so the conductivity mass and the polaron's mass are rough.", "Each band within 0.12 eV of an edge is calculated out to 0.4 Å⁻¹ from it, and interpolated smoothly between the calculated directions. The conductivity mass is from the carriers' mean squared speed in those bands, by Boltzmann's weights. Their kT is set to two fifths of the phonons' energy, so that a parabolic band's current would be carried at that energy.", "For the coupling and the range of masses, a band is taken as a parabola in each direction, which understates α and the polaron's mass where it flattens further out. Where it doesn't reach the phonons' energy, the parabola is fitted where it comes nearest to that, and is rough. In the coupling, a split-off band counts by its Boltzmann factor at 300 K, or is left out if it's over 0.04 eV away and flat in some direction. A polaron's mass is the conductivity mass times the factor that Feynman's whole solution gives for the ellipsoid that best fits its band."]}, "run_times": {"this_property": ["r²SCAN+rVV10 finite-difference Γ-point phonons with their ground state (21 atoms, 4×4×4 k-mesh): 2.1 min on 16 vCPUs (AMD EPYC).", "r²SCAN DFPT permittivity and Born charges with their ground state (21 atoms, 4×4×4 k-mesh, further k-points of its own for the field's response): 15 s on 16 vCPUs (AMD EPYC).", "r²SCAN+rVV10 single point with band energies (21 atoms, 4×4×4 k-mesh, bands at 77 k-points): 6 s on 16 vCPUs (AMD EPYC).", "Together these used 40 vCPU-minutes."]}}